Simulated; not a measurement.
{"formula": "Sr2Ag4Sn3Bi", "space_group": "P-4m2", "property": "plasma frequency and Fermi velocity", "method": {"name": "r²SCAN", "program": "The DFT code and BoltzTraP2 26.3.1", "known_error": "In our tests on 28 metals, its plasma frequencies missed the measured ones by 13% in the median and were mostly too high, most of all in the magnets Fe and FeSn, at 1.7 and 2.6 times the measured."}, "notes": ["BoltzTraP2 interpolated the bands from 528 irreducible k-points. The sums over the Fermi surface are at 300 K, without spin–orbit coupling. The plasma frequency is Drude's, unscreened. All electrons are taken to have one mean free path λ, which isn't calculated. Correlations that make electrons heavier are left out.", "The remaining notes are on the crystal's structure and ground state.", "r²SCAN puts grey tin, the reference for Sn, about 0.1 eV per atom too far below white tin, the metal (against the real difference in Mehl et al., arXiv:2010.07168). So a metal's formation energy can be about 0.1 eV too high for each Sn atom, as our fit to measured intermetallics also finds, with a wide scatter. That changes its energy above the hull only where elemental Sn is a competing phase."], "structure": {"cell": {"a": 4.742, "c": 11.699}, "sites": [["Sr", "2g", 0, 0.5, 0.2351], ["Ag", "1a", 0, 0, 0], ["Ag", "1b", 0.5, 0.5, 0], ["Ag", "2g", 0, 0.5, 0.6445], ["Sn", "1c", 0.5, 0.5, 0.5], ["Sn", "2g", 0, 0.5, 0.8742], ["Bi", "1d", 0, 0, 0.5]], "relaxed_in": "r²SCAN", "starting_structure": "a calculated one from the Alexandria database"}, "values": {"plasma_frequency_eV": 4.04, "rms_fermi_velocity_1e5_m_per_s": 6.44, "resistivity_times_mean_free_path_1e-16_ohm_m2": 20.5, "lowest_plasma_frequency_eV": 3.69, "highest_plasma_frequency_eV": 4.2, "resistivity_times_mean_free_path_along_best_axis_1e-16_ohm_m2": 18.5, "resistivity_times_mean_free_path_along_worst_axis_1e-16_ohm_m2": 25.8}, "ground_state": {"method": "r²SCAN", "program": "dft", "energy_above_hull_meV_per_atom": 55, "magnetic_order": "none"}, "notes_on_the_results": {"notes": ["The plasma frequency is 4.20 eV in the ab plane and 3.69 along c, with a root mean square of 4.04. On their own k-mesh, these sums have 0.39 states per eV and atom at the Fermi level.", "The resistivity times λ is 18.5 × 10⁻¹⁶ Ω m² in the ab plane and 25.8 along c, with a harmonic mean of 20.5."]}, "run_times": {"this_property": ["r²SCAN single point with band energies (10 atoms, 196 k-points, bands at 40 k-points): 31 s on 4 vCPUs (AMD EPYC).", "r²SCAN single point with band energies, 6 runs (10 atoms, 196 k-points): from 16 s (bands at 90 k-points) to 47 s (bands at 320 k-points) on 16 vCPUs, summing to 3.7 min.", "BoltzTraP2, band interpolation and Boltzmann transport, 4 runs (10 atoms): from 3 s (5 bands, 40 irreducible k-points) to 7 s (6 bands, 528 irreducible k-points) on 4 vCPUs (AMD EPYC), summing to 19 s.", "Together these used 62 vCPU-minutes."]}}